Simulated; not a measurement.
{"material": "amorphous Sb₃₆Ge₂₈Se₃₆", "nominal_atomic_percent": {"Ge": 28.0, "Sb": 36.0, "Se": 36.0}, "how_its_cells_were_made": "A learned potential (a NEP) cooled 6 melts of about 100 atoms (starting temperature 1200 K) at 0.7 K/ps, under 0.3 GPa, and another, PET-MAD, annealed them. VASP, in r²SCAN+rVV10 without spin, then relaxed each glass's atoms and volume at 0 K. The melts were cooled under a load, which was chosen to bring six trial glasses near their measured densities. So fast a quench leaves more disorder than a real glass has, and the composition may really crystallise or unmix.", "cell": "Number 4 of 6. One cell's values scatter about the glass's.", "atoms_in_the_cell": {"Ge": 28, "Sb": 36, "Se": 36}, "structure": {"method": "A learned potential's quench, last relaxed in r²SCAN+rVV10 by our DFT code.", "cubic_cell_side_angstrom": 14.292, "positions_angstrom": {"Ge": [[3.72, 0.1, 11.79], [13.06, 2.84, 9.42], [8.16, 7.29, 8.16], [6.34, 0.5, 3.07], [5.48, 9.95, 7.12], [9.83, 2.66, 2.28], [6.26, 8.62, 9.12], [5.89, 4.55, 8.73], [12.0, 0.58, 7.65], [2.76, 12.92, 13.61], [3.02, 9.75, 6.92], [2.35, 2.27, 0.76], [9.31, 4.74, 5.51], [6.38, 8.29, 0.76], [4.33, 12.62, 5.18], [13.86, 4.54, 6.36], [4.78, 1.42, 7.45], [0.18, 9.77, 0.19], [7.39, 2.5, 1.85], [3.43, 5.25, 12.78], [1.42, 2.76, 9.24], [1.73, 6.94, 11.97], [5.14, 9.22, 13.06], [0.04, 0.56, 12.4], [1.52, 10.91, 12.72], [7.35, 3.29, 5.19], [11.31, 3.81, 6.68], [0.36, 6.21, 10.02]], "Sb": [[11.54, 2.66, 0.21], [4.98, 7.05, 4.49], [1.07, 6.28, 2.01], [14.08, 7.15, 13.84], [6.74, 12.33, 2.02], [5.26, 11.9, 13.84], [0.69, 13.62, 10.01], [3.21, 2.84, 11.3], [10.11, 0.44, 13.3], [10.29, 7.33, 1.24], [6.35, 3.44, 13.9], [8.65, 6.98, 12.0], [4.36, 6.69, 9.38], [9.79, 10.44, 8.24], [7.35, 9.51, 11.58], [11.71, 7.42, 6.96], [9.47, 13.67, 9.95], [2.87, 9.25, 11.08], [7.83, 6.11, 0.31], [9.01, 7.36, 5.6], [12.33, 11.48, 0.02], [8.56, 9.64, 1.77], [8.48, 2.54, 12.09], [11.38, 11.32, 2.76], [6.36, 14.04, 12.18], [0.78, 3.01, 4.32], [10.27, 0.47, 3.7], [9.26, 10.89, 13.55], [7.85, 0.63, 5.29], [1.83, 13.98, 1.61], [10.88, 8.56, 12.97], [1.13, 10.1, 8.86], [13.49, 14.09, 0.56], [0.23, 10.13, 4.13], [3.42, 4.77, 1.37], [6.65, 9.37, 4.75]], "Se": [[10.25, 4.32, 12.92], [11.83, 10.03, 6.67], [0.96, 2.75, 13.0], [6.5, 4.27, 3.19], [2.71, 7.81, 5.56], [5.58, 2.41, 9.8], [3.18, 12.93, 9.89], [13.7, 8.17, 9.06], [7.0, 12.8, 10.0], [4.56, 1.36, 0.14], [2.29, 1.58, 7.36], [10.53, 2.49, 8.56], [1.71, 10.22, 1.96], [12.0, 1.81, 5.4], [4.76, 11.01, 3.45], [2.98, 4.25, 4.12], [4.37, 7.71, 2.03], [12.75, 4.95, 10.64], [13.91, 4.12, 2.25], [5.42, 6.15, 11.71], [10.74, 11.46, 10.43], [4.2, 0.57, 4.35], [5.34, 3.8, 6.47], [8.21, 4.98, 8.88], [10.47, 4.65, 3.4], [9.95, 13.33, 7.38], [13.96, 11.61, 11.35], [1.46, 5.02, 8.17], [13.56, 6.66, 5.26], [2.21, 11.9, 5.97], [9.01, 13.82, 1.22], [12.42, 8.93, 3.05], [5.86, 12.34, 6.99], [12.34, 1.21, 11.18], [13.4, 12.49, 4.0], [10.05, 8.06, 9.45]]}}, "density": {"method": "The volume that VASP's r²SCAN+rVV10 gave after the learned potential's quench.", "known_error": "It was about 4% under the measured density in 32 chalcogenide glasses and films.", "g_per_cm3": 5.27}, "thermal_conductivity": {"method": "Calculated by the harmonic theory of Allen and Feldman, in r²SCAN+rVV10 without spin, by our plane-wave PAW DFT code. That relaxed the cell's atoms again at its volume, to 0.003 eV/Å, and found its force constants by perturbation theory, at 300 eV and Γ. They were interpolated to 4×4×4 wavevectors. The long-ranged forces of the Born charges are left out in this cell, where the filled and empty levels at that k-point, which may be a defect's, lie within 0.5 eV, and the levels there are smeared by 0.05 eV. A mode's diffusivity sums its couplings to the others by the heat flux, and we gave that sum's delta function a Gaussian's standard deviation of 0.38 meV, which is four spacings of the lower half of the modes. The modes have Bose–Einstein statistics, and the structure is frozen at every temperature. Anharmonicity, the long free paths of sound waves, any electrons' heat and a film's interfaces are left out.", "known_error": "It usually reads low, and it failed its check on changes. For about 35 chalcogenide glasses and films at room temperature, it gave a median of about 0.75 of the measured value, and 0.6 to 1.15 for eight in ten. Most bulk selenides read about 0.7, as did Ge₂Sb₂Te₅, the best-measured film, while one laboratory's films and two Te-rich glasses mostly read high. It followed the changes among bulk Ge–Ga–Se glasses, but among like tellurides it did worse than assuming none. Other temperatures are unchecked, and many such glasses soften or crystallise below 600 K.", "at_300_k_w_per_m_k": 0.164, "along_x_y_and_z_at_300_k_w_per_m_k": [0.166, 0.17, 0.156], "by_temperature_w_per_m_k": {"100 K": 0.15, "150 K": 0.158, "200 K": 0.161, "250 K": 0.163, "300 K": 0.164, "400 K": 0.165, "500 K": 0.165, "600 K": 0.166}}, "run_times": ["r²SCAN+rVV10 relaxation, perturbation theory and Allen–Feldman sums in our DFT code (100 atoms): 1,013 s on 16 vCPUs (AMD EPYC)."]}